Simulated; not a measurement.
{"formula": "Mg2Ni3O8", "space_group": "P6_3mc", "property": "band gap", "method": {"name": "HSE06, without phonons or spin–orbit coupling, but for the values that name the coupling", "program": "dft", "known_error": "In our tests on eight compounds of Cr, Fe, Co or Ni without moments, HSE06's gap was always wider than the measured one, by 0.5 to 2.3 eV, about as much as it lay above plain r²SCAN's."}, "notes": ["If this gap lies between the filled and the empty d levels of Ni, HSE06 may overstate it, since in pyrite it sets such levels over 1 eV farther apart than GW does (Zhang and Jiang, 2021, Front. Chem. 9, 747972)."], "caution": "The crystal's structure or ground state is in some doubt; see the notes after the results.", "structure": {"cell": {"a": 5.655, "c": 9.126}, "sites": [["Mg", "2b", "1/3", "2/3", 0], ["Mg", "2b", "1/3", "2/3", 0.3952], ["Ni", "6c", 0.1648, 0.8352, 0.6749], ["O", "2a", 0, 0, 0.0726], ["O", "2b", "1/3", "2/3", 0.78], ["O", "6c", 0.156, 0.844, 0.2798], ["O", "6c", 0.4814, 0.5186, 0.5591]], "relaxed_in": "r²SCAN+U (U = 2.4 eV on Ni)", "starting_structure": "a calculated one from the Alexandria database"}, "values": {"band_gap_eV": 2.06, "gap_type": "indirect", "valence_top_at": "Γ", "conduction_bottom_at": "M", "least_direct_gap_eV": 2.26, "least_direct_gap_at": "M", "band_gap_with_spin_orbit_eV": 2.06}, "ground_state": {"method": "r²SCAN+U", "program": "dft", "energy_above_hull_meV_per_atom": 115, "band_gap_eV": 0.75, "magnetic_order": "none"}, "notes_on_the_results": {"notes": ["Spin–orbit coupling doesn't change the gap in r²SCAN on this structure, and so is taken not to change HSE06's.", "The remaining notes are on the crystal's structure and ground state.", "Another structure of this formula, one from the Materials Project in space group C2/m, lies 41 meV per atom below the crystal."]}, "run_times": {"this_property": ["HSE06 single point with band energies (26 atoms, 75 k-points, bands at 6 k-points): 48 s on 16 vCPUs (AMD EPYC).", "r²SCAN single point, 2 runs (26 atoms): 7 s (48 k-points) and 19 s (196 k-points) on 4 vCPUs (AMD EPYC).", "r²SCAN single point with band energies (26 atoms, 144 k-points, bands at 65 k-points): 15 s on 16 vCPUs (AMD EPYC).", "r²SCAN single point with band energies (26 atoms, 144 k-points, bands at 18 k-points): 20 s on 4 vCPUs (AMD EPYC).", "r²SCAN+SOC single point with band energies (26 atoms, 75 k-points, with a search for the band edges over many further k-points): 45 s on 16 vCPUs (AMD EPYC).", "Together these used 32 vCPU-minutes.", "Of these, the runs added for a hybrid functional (methods run: HSE06) used 13 vCPU-minutes.", "Of these, the runs added for a study of the band edges with spin–orbit coupling (methods run: r²SCAN, r²SCAN+SOC) used 19 vCPU-minutes.", "A calculation may also rest on runs that weren't added for it."]}}